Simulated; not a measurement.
{"formula": "HfAsH", "space_group": "P-6m2", "property": "electric field gradients and quadrupole couplings", "method": {"name": "r²SCAN", "program": "dft", "known_error": "In our tests on 74 crystals, 83 quadrupole couplings of various elements lay typically 10% from the measured ones, and within 25% four times in five, though small ones can be far off."}, "notes": ["The gradients are for atoms at rest. Vzz is the tensor's principal value of largest size. A coupling is the size of eQVzz/h, for the isotope's tabulated quadrupole moment Q (Stone, IAEA, INDC(NDS)-0833, 2021).", "Spin–orbit coupling is left out, which can move the gradients at and beside Hf. In our tests it moved some heavy elements' by next to nothing, and Bi's in Bi₂Se₃ by over half.", "Our tests had no ²H."], "caution": "The crystal's structure or ground state is in some doubt; see the notes after the results.", "structure": {"cell": {"a": 3.599, "c": 3.605}, "sites": [["Hf", "1a", 0, 0, 0], ["As", "1d", "1/3", "2/3", 0.5], ["H", "1e", "2/3", "1/3", 0]], "relaxed_in": "r²SCAN", "starting_structure": "a calculated one from the Open Quantum Materials Database"}, "values": {"sites": {"Hf": {"Vzz_1e21_V_per_m2": -3.22, "asymmetry": 0.0, "isotope": "177Hf", "quadrupole_coupling_size_MHz": 262, "highest_NQR_line_MHz": 56.2}, "As": {"Vzz_1e21_V_per_m2": 1.9, "asymmetry": 0.0, "Vzz_axis": "along c", "isotope": "75As", "quadrupole_coupling_size_MHz": 14.3, "highest_NQR_line_MHz": 7.13}, "H": {"Vzz_1e21_V_per_m2": -0.64, "asymmetry": 0.0, "isotope": "2H", "quadrupole_coupling_size_MHz": 0.044, "highest_NQR_line_MHz": 0.033}}}, "ground_state": {"method": "r²SCAN", "program": "dft", "energy_above_hull_meV_per_atom": 0, "magnetic_order": "none"}, "notes_on_the_results": {"notes": ["By Löwdin's projections, As's p orbital along the axis of Vzz holds 1.25 electrons, and the two across it 1.28 each on average. These counts move charge from anions to cations, so they compare only between sites with like neighbours, and to about 0.03 electron. In our tests an imbalance of under 0.2 electron followed the gradient poorly.", "The remaining notes are on the crystal's structure and ground state.", "In r²SCAN, a gap as narrow as this crystal's is often half the real one, or less."]}, "run_times": {"this_property": ["r²SCAN single point with electric field gradients (3 atoms, 31×31×31 k-mesh): 37 s on 16 vCPUs (Intel Xeon).", "r²SCAN single point with electric field gradients (3 atoms, 23×23×23 k-mesh): 38 s on 4 vCPUs (Intel Xeon).", "r²SCAN single point (3 atoms, 6,498 k-points): 32 s on 4 vCPUs (Intel Xeon).", "Together these used 15 vCPU-minutes."]}}